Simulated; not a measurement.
{"formula": "Sr3OsO6", "space_group": "P-1", "property": "magnetic ground state among collinear orders", "method": {"name": "r²SCAN", "program": "dft", "known_error": "On oxides and halides that come out as metals without a U in our tests, it told rightly whether a magnet has a net moment or is an antiferromagnet in 25 of 44, and gave moments to 32 of 38 that have no magnetic order. Its competing phases and elements may have used one too. Put on one zero, their energies agreed within 0.13 meV per atom in nine of ten, but about one magnetic run in fifty ended in another state."}, "notes": ["The moments are spins alone, and a site's is that within a sphere whose radius is about 0.4 of its atom's shortest bond. That holds only a third to three quarters of a 4d or 5d ion's spin.", "A label such as O1 counts that element's sites, in the structure's order.", "The values with spin–orbit coupling rest on a further run, with no atom moved and the spins started along c. All the others leave it out.", "Without a U, r²SCAN can turn an insulating oxide or halide with moments into a metal.", "The magnetic orders were compared without spin–orbit coupling, which is strong on Os, and can change which is lowest.", "r²SCAN can give a metal moments that are too large, or that the real one lacks, and can choose the wrong order."], "caution": "Some of these results are doubtful; see the notes after them.", "structure": {"cell": {"a": 5.825, "b": 5.846, "c": 5.914, "alpha": 90.05, "beta": 118.63, "gamma": 119.01}, "sites": [["Sr", "1a", 0, 0, 0], ["Sr", "2i", 0.4953, 0.2598, 0.7248], ["Os", "1g", 0, 0.5, 0.5], ["O", "2i", 0.0238, 0.7999, 0.362], ["O", "2i", 0.0687, 0.6798, 0.816], ["O", "2i", 0.4542, 0.6741, 0.6787]], "relaxed_in": "r²SCAN", "starting_structure": "a calculated one from the Open Quantum Materials Database"}, "values": {"magnetic_order": "antiferromagnetic", "kind_of_order_is_decided_in_this_method": true, "net_moment_μB_per_formula_unit": 0.0, "site_moments_μB": {"Os": [0.86, -0.86], "O1": [0.06, -0.06], "O2": [0.05, -0.05], "O3": [0.1, -0.1]}, "with_spin_orbit": {"sizes_of_spin_moments_μB": {"Os": 0.83}}, "without_it_on_the_same_k_points": {"sizes_of_spin_moments_μB": {"Os": 0.86}}, "list_of_orders": [{"order": "the ground state's order (spins opposed in all of the Os–Os pairs at 5.82 Å, none at 5.85 Å and half at 5.93 Å)", "energy_meV_per_magnetic_atom": -10.4}, {"order": "spins opposed in none of the Os–Os pairs at 5.82 Å, all at 5.85 Å and half at 5.93 Å", "energy_meV_per_magnetic_atom": -1.0}, {"order": "parallel spins", "energy_meV_per_magnetic_atom": 0}, {"order": "spins opposed in all of the Os–Os pairs at 5.82 Å, none at 5.85 Å and all at 5.93 Å", "energy_meV_per_magnetic_atom": 0.6}]}, "measured": ["Measured on Sr3OsO6 (cubic B-site-ordered double perovskite, Fm-3m): saturation moment per atom 0.077 μB (film, 1.9 K, SQUID-VSM magnetometry)."], "ground_state": {"method": "r²SCAN", "program": "dft", "energy_above_hull_meV_per_atom": 30}, "notes_on_the_results": {"notes": ["By their coarse meshes of k-points, the list's energies can be several meV off.", "The crystal lies 30 meV per atom above another structure of this formula, one built by analogy with a form of Sr₃TeO₆, in space group P-1 too but with its atoms arranged differently.", "Spins are opposed in all of the Os–Os pairs at 5.82 Å and in none at 5.85 Å. The spins form alternating (100) layers, 4.3 Å apart.", "This is the lowest state found from nine collinear starts. The list's distances and energies, per Os, are from rougher runs with fewer k-points, on the structure relaxed from parallel spins. With the two compared states relaxed and with the full k-points, this state lies 12.9 meV per Os below parallel spins. The list leaves out further states, from +1.6 up.", "Spin–orbit coupling takes the ground state's density of states at the Fermi level from 0.20 to 0.01 per eV per atom."]}}